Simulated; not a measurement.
{"series": "Hf adatoms at a B step (with a triangular microfacet) of metals' close-packed faces", "what_changes": "the substrate's metal", "about": "These values are gathered from the members' own records, and the series may have further members that aren't given here. A pair of members is compared in the methods that have both. The methods disagree on it if two put it in opposite orders, each by more than any stated margin, and it's otherwise too close to tell if one is within that margin. Signs are counted likewise. A percentage is null where the mean size is within the margin. Agreement between methods doesn't show that they're right.", "quantities": [{"quantity": "barrier for hopping along the step's foot, in eV", "methods_and_checks": ["Plane-wave PAW in the DFT code. Sites and paths were searched on a learned potential that was corrected to each member's first method, and were converged in every semilocal one, while any hybrid's values are single points. The steps lie only four to six rows apart, and wider terraces weren't tried. That, the slab's thinness and its k-mesh can each move a small value by a large part of itself. A barrier for hopping is the highest saddle on the lowest route that was found from the adatom's lowest site to a copy of it, less that site's energy. Against 5 measured barriers along steps, r²SCAN+rVV10's median error is 35% (0.27 eV), and against 10 measured Ehrlich–Schwoebel barriers it is 0.15 eV (120% of their mean size), with 0.68 eV the worst. PBEsol's are 39% and 136%, and RPBE's 30% and 98%. Always guessing the median measured value would err by 18% and 0.05 eV (44%), so both miss our marks. It was noticed afterwards that one measured descent probably counts from a trap at the step's brink. Counted so, r²SCAN+rVV10's median error falls to 0.10 eV (85%), which still misses. Real steps have kinks, at which descent can be easier."], "members": [{"member": "Mg(0001)", "note": "Its own record lists a doubt, and the adatom is only metastable on the surface.", "r²SCAN+rVV10": 0.108, "PBEsol": 0.033, "RPBE": 0.066}, {"member": "Al(111)", "note": "Its own record lists a doubt, and the adatom is only metastable on the surface.", "r²SCAN+rVV10": 0.214, "PBEsol": 0.164, "RPBE": 0.183}, {"member": "Ti(0001)", "note": "Its own record lists a doubt, and the adatom is only metastable on the surface.", "PBEsol": 0.349, "RPBE": 0.239}, {"member": "Co(0001)", "RPBE": 0.156, "r²SCAN+rVV10": 0.124}, {"member": "fcc Co(111)", "RPBE": 0.06, "r²SCAN+rVV10": 0.115}, {"member": "Ni(111)", "note": "Its own record lists a doubt, and the adatom is only metastable on the surface.", "RPBE": 0.225, "r²SCAN+rVV10": 0.203}, {"member": "Cu(111)", "note": "Its own record lists a doubt, and the adatom is only metastable on the surface.", "r²SCAN+rVV10": 0.214, "PBEsol": 0.224, "RPBE": 0.197}, {"member": "Ru(0001)", "note": "Its own record lists a doubt.", "PBEsol": 0.387, "r²SCAN+rVV10": 0.39, "RPBE": 0.36}, {"member": "Rh(111)", "note": "Its own record lists a doubt.", "PBEsol": 0.414, "r²SCAN+rVV10": 0.406, "RPBE": 0.363}, {"member": "Pd(111)", "note": "Its own record lists a doubt, and the adatom is only metastable on the surface.", "PBEsol": 0.456, "RPBE": 0.3}, {"member": "Ag(111)", "note": "Its own record lists a doubt, and the adatom is only metastable on the surface.", "r²SCAN+rVV10": 0.366, "PBEsol": 0.35, "RPBE": 0.119}, {"member": "Hf(0001)", "note": "Its own record lists a doubt.", "PBEsol": 0.064, "r²SCAN+rVV10": 0.1, "RPBE": 0.047}, {"member": "Re(0001)", "r²SCAN+rVV10": 0.195, "PBEsol": 0.184}, {"member": "Os(0001)", "r²SCAN+rVV10": 0.577, "PBEsol": 0.562, "RPBE": 0.53}, {"member": "Ir(111)", "note": "Its own record lists a doubt.", "r²SCAN+rVV10": 0.68, "PBEsol": 0.648, "RPBE": 0.596}, {"member": "Pt(111)", "note": "Its own record lists a doubt, and the adatom is only metastable on the surface.", "PBEsol": 0.655, "r²SCAN+rVV10": 0.667}]}, {"quantity": "energy at the step's foot, from the terrace, in eV", "methods_and_checks": ["Plane-wave PAW in the DFT code. Sites and paths were searched on a learned potential that was corrected to each member's first method, and were converged in every semilocal one, while any hybrid's values are single points. The steps lie only four to six rows apart, and wider terraces weren't tried. That, the slab's thinness and its k-mesh can each move a small value by a large part of itself. It is negative where the step's foot binds the adatom more strongly than the terrace does. It wasn't checked against measurements."], "members": [{"member": "Mg(0001)", "note": "Its own record lists a doubt, and the adatom is only metastable on the surface.", "r²SCAN+rVV10": -1.137}, {"member": "Al(111)", "note": "Its own record lists a doubt, and the adatom is only metastable on the surface.", "r²SCAN+rVV10": -1.251, "PBEsol": -1.213, "RPBE": -1.13}, {"member": "Ti(0001)", "note": "Its own record lists a doubt, and the adatom is only metastable on the surface.", "PBEsol": -1.011}, {"member": "Co(0001)", "RPBE": -0.558, "r²SCAN+rVV10": -0.681}, {"member": "fcc Co(111)", "RPBE": -0.432, "r²SCAN+rVV10": -0.605}, {"member": "Ni(111)", "note": "Its own record lists a doubt, and the adatom is only metastable on the surface.", "RPBE": -0.875}, {"member": "Cu(111)", "note": "Its own record lists a doubt, and the adatom is only metastable on the surface."}, {"member": "Ru(0001)", "note": "Its own record lists a doubt."}, {"member": "Rh(111)", "note": "Its own record lists a doubt.", "PBEsol": -0.901, "RPBE": -0.754}, {"member": "Pd(111)", "note": "Its own record lists a doubt, and the adatom is only metastable on the surface.", "PBEsol": -1.335, "RPBE": -1.233}, {"member": "Ag(111)", "note": "Its own record lists a doubt, and the adatom is only metastable on the surface."}, {"member": "Hf(0001)", "note": "Its own record lists a doubt.", "r²SCAN+rVV10": -1.141}, {"member": "Re(0001)"}, {"member": "Os(0001)"}, {"member": "Ir(111)", "note": "Its own record lists a doubt.", "PBEsol": -1.018, "RPBE": -0.82}, {"member": "Pt(111)", "note": "Its own record lists a doubt, and the adatom is only metastable on the surface.", "PBEsol": -1.233, "r²SCAN+rVV10": -1.258}]}, {"quantity": "adsorption energy at the step's foot, in eV", "methods_and_checks": ["Plane-wave PAW in the DFT code. Sites and paths were searched on a learned potential that was corrected to each member's first method, and were converged in every semilocal one, while any hybrid's values are single points. The steps lie only four to six rows apart, and wider terraces weren't tried. That, the slab's thinness and its k-mesh can each move a small value by a large part of itself. An adsorption energy is from the clean slab and the free atom, and is negative where the atom binds. Against 26 measured adsorption energies of metal atoms, nearly all on metals, r²SCAN+rVV10's median error is 26% (0.53 eV; always guessing the measured median gives 15%), and it binds too strongly in 21. That misses our mark of 10%."], "members": [{"member": "Mg(0001)", "note": "Its own record lists a doubt, and the adatom is only metastable on the surface.", "r²SCAN+rVV10": -3.572, "PBEsol": -3.987, "RPBE": -3.096}, {"member": "Al(111)", "note": "Its own record lists a doubt, and the adatom is only metastable on the surface.", "r²SCAN+rVV10": -5.362, "PBEsol": -5.816, "RPBE": -4.776}, {"member": "Ti(0001)", "note": "Its own record lists a doubt, and the adatom is only metastable on the surface.", "PBEsol": -6.947, "r²SCAN+rVV10": -6.383, "RPBE": -5.627}, {"member": "Co(0001)", "RPBE": -6.23, "r²SCAN+rVV10": -7.002}, {"member": "fcc Co(111)", "RPBE": -6.196, "r²SCAN+rVV10": -7.158}, {"member": "Ni(111)", "note": "Its own record lists a doubt, and the adatom is only metastable on the surface.", "RPBE": -6.718, "r²SCAN+rVV10": -7.435}, {"member": "Cu(111)", "note": "Its own record lists a doubt, and the adatom is only metastable on the surface.", "r²SCAN+rVV10": -5.724, "PBEsol": -6.175, "RPBE": -4.76}, {"member": "Ru(0001)", "note": "Its own record lists a doubt.", "PBEsol": -8.415, "r²SCAN+rVV10": -8.045, "RPBE": -7.004}, {"member": "Rh(111)", "note": "Its own record lists a doubt.", "PBEsol": -9.119, "r²SCAN+rVV10": -8.803, "RPBE": -7.658}, {"member": "Pd(111)", "note": "Its own record lists a doubt, and the adatom is only metastable on the surface.", "PBEsol": -9.459, "r²SCAN+rVV10": -9.024, "RPBE": -7.935}, {"member": "Ag(111)", "note": "Its own record lists a doubt, and the adatom is only metastable on the surface.", "r²SCAN+rVV10": -4.379, "PBEsol": -5.035, "RPBE": -3.525}, {"member": "Hf(0001)", "note": "Its own record lists a doubt.", "PBEsol": -6.596, "r²SCAN+rVV10": -6.203, "RPBE": -5.425}, {"member": "Re(0001)", "r²SCAN+rVV10": -7.487, "PBEsol": -7.867, "RPBE": -6.518}, {"member": "Os(0001)", "r²SCAN+rVV10": -8.286, "PBEsol": -8.597, "RPBE": -7.217}, {"member": "Ir(111)", "note": "Its own record lists a doubt.", "r²SCAN+rVV10": -9.232, "PBEsol": -9.429, "RPBE": -8.006}, {"member": "Pt(111)", "note": "Its own record lists a doubt, and the adatom is only metastable on the surface.", "PBEsol": -9.815, "r²SCAN+rVV10": -9.638, "RPBE": -8.386}], "agreement": {"margin": 0.02, "all methods": {"on_each_member's_sign": {"agree": 16, "disagree": 0}, "on_each_pair's_order": {"agree": 116, "disagree": 3, "too_close_to_tell": 1}}, "RPBE against r²SCAN+rVV10": {"on_each_member's_sign": {"agree": 16, "disagree": 0}, "on_each_pair's_order": {"agree": 117, "disagree": 2, "too_close_to_tell": 1}, "mean_absolute_difference_as_percent_of_the_mean_size": 12.9, "mean_absolute_difference_in_changes_between_members_as_percent_of_their_mean_size": 12.7}, "PBEsol against r²SCAN+rVV10": {"on_each_member's_sign": {"agree": 13, "disagree": 0}, "on_each_pair's_order": {"agree": 77, "disagree": 1}, "mean_difference": -0.394, "mean_absolute_difference_as_percent_of_the_mean_size": 5.6, "mean_absolute_difference_in_changes_between_members_as_percent_of_their_mean_size": 6.5}}}, {"quantity": "Ehrlich–Schwoebel barrier, by a hop, in eV", "methods_and_checks": ["Plane-wave PAW in the DFT code. Sites and paths were searched on a learned potential that was corrected to each member's first method, and were converged in every semilocal one, while any hybrid's values are single points. The steps lie only four to six rows apart, and wider terraces weren't tried. That, the slab's thinness and its k-mesh can each move a small value by a large part of itself. An Ehrlich–Schwoebel barrier is the descent's saddle less that of the terrace's hop. Against 5 measured barriers along steps, r²SCAN+rVV10's median error is 35% (0.27 eV), and against 10 measured Ehrlich–Schwoebel barriers it is 0.15 eV (120% of their mean size), with 0.68 eV the worst. PBEsol's are 39% and 136%, and RPBE's 30% and 98%. Always guessing the median measured value would err by 18% and 0.05 eV (44%), so both miss our marks. It was noticed afterwards that one measured descent probably counts from a trap at the step's brink. Counted so, r²SCAN+rVV10's median error falls to 0.10 eV (85%), which still misses. Real steps have kinks, at which descent can be easier."], "members": [{"member": "Al(111)", "note": "Its own record lists a doubt, and the adatom is only metastable on the surface.", "r²SCAN+rVV10": 1.068, "PBEsol": 1.01, "RPBE": 0.838}, {"member": "Ti(0001)", "note": "Its own record lists a doubt, and the adatom is only metastable on the surface.", "PBEsol": 1.507, "RPBE": 1.45}, {"member": "Co(0001)", "RPBE": 1.029, "r²SCAN+rVV10": 1.217}, {"member": "fcc Co(111)", "RPBE": 1.047, "r²SCAN+rVV10": 1.361}, {"member": "Ni(111)", "note": "Its own record lists a doubt, and the adatom is only metastable on the surface.", "RPBE": 1.088}, {"member": "Cu(111)", "note": "Its own record lists a doubt, and the adatom is only metastable on the surface."}, {"member": "Ru(0001)", "note": "Its own record lists a doubt."}, {"member": "Rh(111)", "note": "Its own record lists a doubt.", "PBEsol": 0.917, "r²SCAN+rVV10": 0.963, "RPBE": 0.84}, {"member": "Pd(111)", "note": "Its own record lists a doubt, and the adatom is only metastable on the surface.", "PBEsol": 1.268, "r²SCAN+rVV10": 1.332, "RPBE": 1.197}, {"member": "Ag(111)", "note": "Its own record lists a doubt, and the adatom is only metastable on the surface."}, {"member": "Hf(0001)", "note": "Its own record lists a doubt.", "PBEsol": 1.513, "r²SCAN+rVV10": 1.429, "RPBE": 1.356}, {"member": "Re(0001)", "PBEsol": 1.299, "RPBE": 1.156}, {"member": "Os(0001)"}, {"member": "Ir(111)", "note": "Its own record lists a doubt.", "r²SCAN+rVV10": 0.653, "PBEsol": 0.565, "RPBE": 0.536}, {"member": "Pt(111)", "note": "Its own record lists a doubt, and the adatom is only metastable on the surface.", "PBEsol": 0.94, "r²SCAN+rVV10": 1.083, "RPBE": 0.942}]}, {"quantity": "Ehrlich–Schwoebel barrier, by exchange, in eV", "methods_and_checks": ["Plane-wave PAW in the DFT code. Sites and paths were searched on a learned potential that was corrected to each member's first method, and were converged in every semilocal one, while any hybrid's values are single points. The steps lie only four to six rows apart, and wider terraces weren't tried. That, the slab's thinness and its k-mesh can each move a small value by a large part of itself. An Ehrlich–Schwoebel barrier is the descent's saddle less that of the terrace's hop. Against 5 measured barriers along steps, r²SCAN+rVV10's median error is 35% (0.27 eV), and against 10 measured Ehrlich–Schwoebel barriers it is 0.15 eV (120% of their mean size), with 0.68 eV the worst. PBEsol's are 39% and 136%, and RPBE's 30% and 98%. Always guessing the median measured value would err by 18% and 0.05 eV (44%), so both miss our marks. It was noticed afterwards that one measured descent probably counts from a trap at the step's brink. Counted so, r²SCAN+rVV10's median error falls to 0.10 eV (85%), which still misses. Real steps have kinks, at which descent can be easier."], "members": [{"member": "Al(111)", "note": "Its own record lists a doubt, and the adatom is only metastable on the surface.", "r²SCAN+rVV10": 0.065, "PBEsol": 0.029, "RPBE": 0.008}, {"member": "Ti(0001)", "note": "Its own record lists a doubt, and the adatom is only metastable on the surface.", "PBEsol": 0.271, "RPBE": 0.269}, {"member": "Co(0001)", "RPBE": 0.37, "r²SCAN+rVV10": 0.344}, {"member": "fcc Co(111)", "RPBE": 0.356, "r²SCAN+rVV10": 0.574}, {"member": "Ni(111)", "note": "Its own record lists a doubt, and the adatom is only metastable on the surface.", "RPBE": 0.129}, {"member": "Cu(111)", "note": "Its own record lists a doubt, and the adatom is only metastable on the surface."}, {"member": "Ru(0001)", "note": "Its own record lists a doubt."}, {"member": "Rh(111)", "note": "Its own record lists a doubt.", "PBEsol": 0.149, "r²SCAN+rVV10": 0.084, "RPBE": 0.077}, {"member": "Pd(111)", "note": "Its own record lists a doubt, and the adatom is only metastable on the surface.", "r²SCAN+rVV10": 0.029}, {"member": "Ag(111)", "note": "Its own record lists a doubt, and the adatom is only metastable on the surface."}, {"member": "Hf(0001)", "note": "Its own record lists a doubt.", "r²SCAN+rVV10": 0.258, "RPBE": 0.212}, {"member": "Re(0001)", "PBEsol": 1.076, "RPBE": 1.008}, {"member": "Os(0001)"}, {"member": "Ir(111)", "note": "Its own record lists a doubt.", "r²SCAN+rVV10": 0.368, "PBEsol": 0.417, "RPBE": 0.355}, {"member": "Pt(111)", "note": "Its own record lists a doubt, and the adatom is only metastable on the surface.", "PBEsol": 0.257, "r²SCAN+rVV10": 0.314, "RPBE": 0.274}]}]}